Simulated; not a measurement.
{"formula": "Mn6Ge2B", "space_group": "P-62m", "property": "dilute substitutional solute", "of": {"solute": "Cu"}, "method": {"name": "r²SCAN supercell, relaxed in a fixed cell and corrected for its strain", "program": "dft", "known_error": "In pure non-magnetic metals, plain r²SCAN missed 22 measured heats of solution by 0.13 eV on average and up to 0.5, 32 changes of volume by 0.6 Å³ and up to 3.8, with transition metals' the worst, and 18 bindings with a vacancy by 0.07 eV and up to 0.2, and all three heats at saturation were 0.3 to 0.7 eV too high; no compound was checked; no magnet was checked in this functional."}, "notes": ["One atom of Cu took the place of one of Mn or Ge or B in a ferromagnetic supercell of 81 atoms that repeats every 9.5 Å, and the atoms were relaxed in the fixed cell. Each of four unlike sites was calculated.", "An element's sites are numbered in the order in which the structure lists them.", "The remaining notes are on the crystal's structure and ground state.", "r²SCAN can give a metal moments that are too large, or that the real one lacks, and can choose the wrong order.", "r²SCAN's large moments on Mn made several metals' volumes over 5% too large in our tests."], "structure": {"cell": {"a": 6.468, "c": 3.176}, "sites": [["Mn", "3f", 0.2347, 0, 0], ["Mn", "3g", 0.6109, 0, 0.5], ["Ge", "2c", "1/3", "2/3", 0], ["B", "1b", 0, 0, 0.5]], "relaxed_in": "r²SCAN", "starting_structure": "a guess, made by putting other elements into another crystal's structure, and relaxing or resizing it with learned potentials"}, "values": {"replaces": "Mn", "site": ["Mn", "3f", 0.2347, 0, 0], "heat_of_solution_from_its_element_eV": 0.51, "chemical_potential_of_the_replaced_atom_for_that_heat_from_its_element_eV": -0.09, "heat_of_solution_at_saturation_eV": 0.69, "change_of_volume_Å3_per_solute_atom": -1.5}, "ground_state": {"method": "r²SCAN", "program": "dft", "energy_above_hull_meV_per_atom": 21, "magnetic_order": "ferromagnetic"}, "notes_on_the_results": {"notes": ["Its heat of solution on Mn1 is 0.51 eV, counted from fcc Cu (space group Fm-3m). By these energies the host lies above a mixture of other phases, and so can't grow in equilibrium. The conditions that those would set stand in for its growth, and of them the one that favours the solute most is taken, with a chemical potential, counted from the element at 0 K, of −0.09 eV for Mn, in equilibrium with solid Mn₅Ge₂ from the Materials Project and solid Mn₅Ge₃ from the Materials Project. The heat would be 0.70 eV on Mn2, 0.85 eV on Ge and 1.20 eV on B, in the growth that favours each. So those differences needn't be site preferences. The Cu prefers the site of Mn1 to that of Ge by 0.45 eV where the host is grown poorest in Mn, and the site of Mn1 to that of Ge by 0.29 eV where it is poorest in Ge or B. At saturation the heat on Mn1 is 0.69 eV, with chemical potentials, counted from the elements at 0 K, of −0.17 eV for Cu and −0.09 eV for Mn, in equilibrium with solid Mn₅Ge₂ from the Materials Project, solid Mn₂Cu from our own calculations and solid Mn₅Ge₃ from the Materials Project. That heat depends on how stable solid Mn₂Cu really is, for which only a predicted structure was used. The higher the heat at saturation, the less dissolves. The host lies 21 meV per atom above its competing phases of other formulas, and is taken as level with them for the chemical potentials, which is a convention: setting them by the host and some of those phases could move a heat by many times that much.", "With the Cu on Mn1, relaxing moves the nearest atoms: 2 B by 0.04 Å outwards; 2 Ge by 0.02 Å outwards; 2 Mn by 0.02 Å outwards. The Cu ends 0.02 Å off the site, and as nearest neighbours has 2 B at 2.22 Å, 2 Ge at 2.57 Å and 2 Mn at 2.63 Å. By the cell's stress and the host's bulk modulus, each atom of Cu would shrink the crystal by 1.5 Å³, or 12% of a mean atom's volume. The Cu has next to no moment. It changes the crystal's net moment by −2.78 μB.", "On Mn2 the Cu would change the volume by −0.7 Å³, has next to no moment, and has 4 Ge at 2.54 Å, 6 Mn at 2.72 to 2.85 Å and 1 B at 2.72 Å. On Ge it would change the volume by +2.4 Å³, has a moment of 0.16 μB along the host's, and has 9 Mn at 2.55 Å. On B it would change the volume by +15.1 Å³, has a moment of 0.29 μB along the host's, and has 9 Mn at 2.37 to 2.55 Å.", "No site between the atoms was calculated. Each cell was relaxed again after the Cu had been pushed 0.3 Å off its place, so that no symmetry could hold it. That gained no more than 0.02 eV. A lower form may still have been missed. Zero-point motion and the entropy of vibrations are left out."]}, "run_times": {"this_property": ["Choice of a supercell: 2 s on 16 vCPUs (Intel Xeon).", "r²SCAN single point, 15 runs (spin-polarised): from 21 s (9 atoms, 1,350 k-points) to 8.7 min (81 atoms, 150 k-points) on 16 vCPUs, summing to 46 min.", "r²SCAN relaxation in a fixed cell, 12 runs (81 atoms, 3×3×3 k-mesh, spin-polarised): from 93 s (4 steps) to 9.1 min (5 steps) on 16 vCPUs, summing to 47 min.", "Together these used 25 vCPU-hours.", "Its runs, timed or not, include those on the perfect crystal, but not any shared ones behind its elements' energies and its competing phases."]}}